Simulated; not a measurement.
{"formula": "SmCd2", "space_group": "P6/mmm", "property": "electric field gradients and quadrupole couplings", "method": {"name": "r²SCAN", "program": "our DFT code", "known_error": "In our tests on 74 crystals, none a known magnet or with a U, 83 quadrupole couplings lay typically 10% from the measured ones, but small ones can be far off, and in four salts with nearly degenerate d orbitals Fe's Mössbauer splittings were mostly 1.6 to 3 times too large."}, "notes": ["The gradients are for atoms at rest. Vzz is the tensor's principal value of largest size.", "The gradients are those of the magnetic state, whose order, uneven filling of the orbitals or slight distortion can give a site a gradient or an asymmetry that the structure's symmetry forbids. Where it makes a site's atoms differ, the largest is given.", "In our tests on five metals of lanthanides with 4f in the core, each relaxed in both codes, our DFT code's and VASP's gradients at atoms other than the lanthanide and Pt differed by up to a quarter, and small ones and their asymmetries by more.", "The remaining notes are on the crystal's structure and ground state.", "A measured crystal that otherwise matches it is reported with a distortion to a lower symmetry, which the calculated one lacks.", "Sm is calculated as trivalent, with its 4f electrons held in the core, so their moment and levels are left out. Its PAW file is pslibrary's, regenerated with an added f projector that was set by agreement with VASP."], "caution": "The crystal's structure or ground state is in some doubt; see the notes after the results.", "values": {"sites": {"Sm": {"Vzz_1e21_V_per_m2": null}, "Cd": {"Vzz_1e21_V_per_m2": 13.5, "asymmetry": 0.0, "Vzz_axis": "along c"}}}, "structure": {"cell": {"a": 4.953, "c": 3.544}, "sites": [["Sm", "1a", 0, 0, 0], ["Cd", "2d", "1/3", "2/3", 0.5]], "relaxed_in": "r²SCAN", "starting_structure": "a measured one from the Crystallography Open Database"}, "ground_state": {"method": "r²SCAN", "program": "our DFT code", "energy_above_hull_meV_per_atom": 0, "magnetic_order_without_4f_moments": "ferromagnetic", "kind_of_order_is_decided_in_this_method": false}, "notes_on_the_results": {"notes": ["In 10²¹ V/m², Vzz comes out as −2.86 (asymmetry 0.00) at Sm. That isn't given as a value, since the 4f electrons are frozen as a round shell, which leaves out their own gradient.", "The remaining notes are on the crystal's structure and ground state.", "The crystal's relaxation began in space group P-3m1 with 3 atoms in the primitive cell, and ended within 0.03 Å of the higher symmetry of space group P6/mmm.", "The magnetic order is undecided, since the lowest states are too close to rank with confidence. DFT often gives a metal weak moments, outside its 4f shells, that the real one lacks, so this one's may not be real."]}, "run_times": {"this_property": ["Our DFT code, r²SCAN single point with electric field gradients, 2 runs (3 atoms, spin-polarised): 35 s (6,561 k-points) and 84 s (15,552 k-points) on 16 vCPUs (AMD EPYC)."]}}